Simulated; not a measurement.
{"formula": "BiCu3Se3", "space_group": "R-3", "property": "Bader charges", "method": {"name": "r²SCAN, with Bader's analysis of the density", "program": "our DFT code", "known_error": "In our tests on over 100 crystals, our DFT code's and VASP's mean charges of an element differed by 0.01 e in the median, and by about 0.3 e at most, in perchlorates, where our DFT code's match a calculation with all the electrons."}, "notes": ["A Bader charge is not an oxidation state: in a salt it's usually smaller, and in an alloy it also counts how the atoms share the space.", "Our own script averages the atoms' charges, and gives any maximum of the density on a bond between two like atoms of a non-metal or metalloid to those atoms.", "The values leave out spin–orbit coupling.", "The remaining notes are on the crystal's structure and ground state.", "The ground state's two gaps alone don't show whether spin–orbit coupling has inverted the bands.", "r²SCAN puts Cu's and Ag's filled d levels too high, so such a compound's gap is typically 0.6 to 1.1 eV too narrow, and can close.", "With spin–orbit coupling a gap in r²SCAN is usually too narrow, unless the bands are inverted, so it needn't be nearer the real one than the gap without."], "caution": "The crystal's structure or ground state is in some doubt; see the notes after the results.", "values": {"mean_charges_e": {"Bi": 1.06, "Cu": 0.38, "Se": -0.74}, "mean_basin_volumes_Å3": {"Bi": 23.4, "Cu": 13.8, "Se": 27.4}}, "structure": {"cell": {"a": 7.018, "c": 20.697}, "sites": [["Bi", "6c", 0, 0, 0.1538], ["Cu", "18f", 0.0098, 0.2996, 0.9612], ["Se", "18f", 0.0052, 0.3554, 0.0803]], "relaxed_in": "r²SCAN", "starting_structure": "a calculated one from the Alexandria database"}, "ground_state": {"method": "r²SCAN", "program": "our DFT code", "energy_above_hull_meV_per_atom": 67, "magnetic_order": "none"}, "notes_on_the_results": {"notes": ["The remaining notes are on the crystal's structure and ground state.", "Another structure of this formula, one built by analogy in space group P2_12_12_1, lies 17 meV per atom below the crystal."]}, "run_times": {"this_property": ["Our DFT code, r²SCAN single point with Bader charges (14 atoms, 162 k-points): 72 s on 4 vCPUs (Intel Xeon)."]}}